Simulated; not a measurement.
{"subject": "2H-MoS₂ with Nb on 2% of the Mo sites (3.7×10²⁰ cm⁻³)", "series": ["Dopants on 2% of the Mo sites of 2H-MoS₂ (3.7×10²⁰ cm⁻³)", "Nb on Mo in 2H-MoS₂"], "host": {"name": "2H-MoS₂", "space_group": "P6_3/mmc", "conventional_vectors_ang": {"a": [3.173, 0.0, 0.0], "b": [-1.587, 2.748, 0.0], "c": [0.0, 0.0, 12.436]}, "about": "Its lattice was relaxed beforehand in our DFT code, with r²SCAN+rVV10. It's the bulk layered crystal, and not a monolayer. Where the cell has several layers, only one holds a dopant.", "conduction_edge_at": "0.53 of the way from Γ to K", "valence_edge_at": "Γ"}, "cell": {"about": "One neutral dopant in a periodic cell with the undoped lattice, so the dopants form an ordered array, all of them substitutional, with no pairs, clusters or compensating defects. It doesn't show whether so much can be dissolved, or how much of it would be active in a real sample. In particular, one neutral dopant can't form a negative DX centre by taking another's electron.", "formula": "Mo49S100Nb", "nearest_dopants_apart_ang": 12.4, "vectors_ang": [[0.0, 0.0, -12.436], [7.933, -13.74, 0.0], [-7.933, -13.74, 0.0]]}, "structure": {"method": "r²SCAN+rVV10 in VASP 6.6.1 (our patched build), on a k-mesh of 3×3×3, through Γ, with our own optimiser. PBEsol first relaxed 6 starts with no symmetry in a cell of 72 atoms: the dopant on its site, with its neighbours moved out or in, with a bond broken in either of two ways, and shaken. r²SCAN+rVV10 then relaxed the lowest few there, each with the symmetry that it nearly had, and the best once more with no symmetry and a bond stretched. The lowest, and up to three others that might be lower at this concentration, were then relaxed in this cell. A form with less symmetry is taken only if it's lower by about 0.03 eV. In r²SCAN+rVV10, a dopant whose valence differs from the replaced atom's began with a moment, and unless one is given lost it, or was lower without it. A hybrid's own relaxation, which wasn't run, might trap a carrier that this leaves free.", "site": "Mo site, beside 6 S", "point_group": "-6m2", "keeps_the_site's_symmetry": true, "dopant's_move_ang": 0.0, "bonds_ang": ["S 2.445", "S 2.445", "S 2.445", "S 2.445", "S 2.445", "S 2.445"], "the_replaced_atom's_bonds_ang": ["S 2.405", "S 2.405", "S 2.405", "S 2.405", "S 2.405", "S 2.405"], "atoms_near_the_dopant_ang": ["Nb 0.000 0.000 0.000", "S 0.000 1.872 1.573", "S 0.000 1.872 -1.573", "S -1.621 -0.936 1.573", "S -1.621 -0.936 -1.573", "S 1.621 -0.936 1.573", "S 1.621 -0.936 -1.573", "Mo -1.600 -2.762 0.000", "Mo 1.592 2.766 0.000", "Mo 1.600 -2.762 0.000", "Mo 3.192 -0.005 0.000", "Mo -1.592 2.766 0.000", "Mo -3.192 -0.005 0.000", "S 0.000 -3.664 1.552", "S 0.000 -3.664 -1.552", "S 3.173 1.832 1.552", "S 3.173 1.832 -1.552", "S -3.173 1.832 1.552", "S -3.173 1.832 -1.552"]}, "lattice_strain": {"method": "r²SCAN+rVV10 in VASP 6.6.1 (our patched build): the doped cell's stress, less the undoped cell's and corrected for the plane waves' cutoff and the forces left on its atoms, over the host's stiffness. This is the strain that would free the cell, to first order, averaged over the dopant's orientations. It includes the free carriers' own effect. The bands below are at the undoped lattice, and the gap's further change is the undoped host's under this strain, in r²SCAN+rVV10.", "known_error": "Against measured lattices, for 17 dopants in Si, Ge, diamond, GaAs, GaSb and two oxides, the median error in the strain over the dopants' density was 0.25 Å³, or 9%, with every sign right, which passed our check. In those oxides, Nb's in SrTiO₃ was 1% too large, and Sn's in In₂O₃ 37% too small. It has no layered host.", "mean_linear_strain_percent": -0.044, "by_axis_percent": {"across c": 0.166, "along c": -0.463}, "linear_strain_over_the_dopants'_density_ang3": -1.18, "gap's_further_change_eV": -0.028}, "bands": {"method": "Each method is a self-consistent run in VASP 6.6.1 (our patched build) on the structure above, with a Gaussian smearing of 0.08 eV and no spin–orbit coupling. Our own script unfolds its orbitals by projecting them on the host's Bloch states. A doped cell's band edge is where most of the weight of the host's edge state has gone, so the dopant's own states may lie in the gap beyond it. Where the dopant splits degenerate states, an edge or valley is the mean of those that fold onto one k-point of the cell. Changes are from the same cell with no dopant, and an edge's own shift is against the mean potential at the cores of the host's atoms beyond the dopant's neighbours. A share on an atom is that of the weight within all the atoms' spheres. Carriers count as free where over half of their orbital (or 35%, if that gives a whole number of them) lies on the host's few states nearest the edge, or nearly all on its nearest dozen, and the edge itself holds some. Two filled orbitals that share one such state evenly count as one. The plane waves reach 330 eV, with the PAW files Mo_sv, Nb_sv and S_GW. The undoped host's Fermi surface for that many carriers comes from fine k-meshes of its primitive cell, in the same method, at 0 K, and gives the rigid bands' values. The unfolded band's shift and slope at one pair of k-points then give the values with the dopant, and those with the same carriers in a uniform background in its place. Those points lie away from the array's Bragg planes, on HSE06's surface for the nearest of 0.5, 1, 2 or 3 carriers in the cell. An ordered array also slows an orbital just by mixing in the host's states that it folds nearby, as a random alloy wouldn't. So the slope is divided by that which the same mixture of up to 14 of the nearest would have in the rigid bands. The Fermi level and the edges keep the array's repulsion between those states, except among nearly level ones, whose mean is taken. The optical mass is ne²/ε₀ωp², with ωp unscreened, so a measured plasma edge lies lower by about √ε∞. It has no enhancement by phonons. None of these functionals has the carriers' dynamical screening, which narrows a real doped crystal's gap, and only the hybrid has part of their exchange. The array folds host states near the valence edge onto each other, and the dopant's self-consistent potential mixes them. The scattering potential is the root-mean-square matrix element between those that first become nearly level, about 0.31 eV from the edge and 0.46 Å⁻¹ apart, times the cell's volume. Where a second band is nearly level at the same wavevector, the mean includes the element with it too, which may be zero by symmetry. In the Born approximation the rate of scattering between them goes as its square. It isn't a mobility, and says nothing of scattering between other states. It's left out where the dopant mixes them strongly with further levels.", "known_error": "The masses missed our check against measured plasma energies: for 10 pairs of host and dopant, HSE06's median error was 32%, and the meta-GGAs' 19 to 34%. In HSE06, Mo in In₂O₃ got no mass, and counts as a miss. P in Ge was within 1%, Sn in In₂O₃ about 10% too light, C in GaAs 45% too heavy, and Nb in SrTiO₃ 65% too light. Two labs' masses for Al in ZnO themselves differ by a factor of 1.8. The rise of the absorption edge, or of the Fermi level over the valence edge, missed our check: for 10 donors in oxides and GaN, HSE06's was always above the measured one, by a median of 0.24 eV, or 82%, and the meta-GGAs' by 0.23 to 0.29 eV. It had the right order in 39 of the 41 pairs of one lab's samples that differ by over 0.05 eV. The gap's narrowing by carriers missed our check: for Si in β-Ga₂O₃ and Zn in GaAs, HSE06 gave only about 12% of that inferred from measurements, and the meta-GGAs about 5%. In our tests on F in ZnO and Al in Si, a cutoff of 620 eV with finer grids moved the meta-GGAs' change of gap, Fermi level and mass by at most 1%. For Al in 54 atoms of Si, a finer k-mesh moved HSE06's by 3%, 1% and under 1%. The array's shape matters. For 147 dopants in two shapes of cell, scaled to one concentration, r²SCAN's change of gap differed by a median of 0.012 eV (28% of it), and for one in ten by over 0.04 eV, or more than its own size. Between two shapes of cell, for 120 donors and acceptors in r²SCAN, the dopant's effect on the Fermi level differed by a median of 0.006 eV (2% of its depth), and for one in ten by over 0.04 eV (9%). Its effect on the mass differed by under 4% of the mass for nine in ten. ", "r²SCAN, a meta-GGA": {"k_mesh": "3×3×3, through Γ", "spin": "It was run without spin.", "outcome": "Each dopant gives 1 free hole to the host's valence band, or 3.7×10²⁰ cm⁻³.", "undoped_gap_eV": 1.03, "gap_change_eV": -0.024, "conduction_edge": {"shift_eV": 0.017, "weight_kept_percent": 98, "on_the_dopant_percent": 0.3}, "valence_edge": {"shift_eV": 0.041, "weight_kept_percent": 97, "on_the_dopant_percent": 1.7}, "next_valleys": [{"band": "conduction", "at": "K", "from_the_edge_when_undoped_eV": 0.064, "change_eV": 0.004}], "free_holes": {"with_the_dopant": {"fermi_level_below_the_valence_edge_eV": 0.224, "fermi_level_below_the_conduction_edge_eV": 1.23, "optical_mass_in_electron_masses": 0.791, "unscreened_plasma_energy_eV": 0.802}, "undoped_in_a_uniform_background": {"gap_change_eV": 0.004, "fermi_level_below_the_valence_edge_eV": 0.24, "optical_mass_in_electron_masses": 0.778, "unscreened_plasma_energy_eV": 0.809}, "undoped_with_rigid_bands": {"fermi_level_below_the_valence_edge_eV": 0.241, "optical_mass_in_electron_masses": 0.776, "optical_mass_by_axis": {"across c": 0.733, "along c": 0.879}, "unscreened_plasma_energy_eV": 0.809, "states_at_the_fermi_level_per_eV_cm3": 2.3e+21}, "rigid_bands'_change_with_spin_orbit_coupling": {"fermi_level's_depth_eV": 0.0, "optical_mass_percent": 0}}, "band_at_the_fermi_surface": {"slope_over_the_undoped_band's": 0.98, "with_only_the_seven_nearest_put_down_to_the_array": 0.97, "with_the_array's_own_slowing": 0.87, "weight_kept_percent": 89, "on_the_dopant_percent": 3.3, "mostly_in_its_shell": "d", "on_the_replaced_atom_when_undoped_percent": 1.4}, "scattering_potential_for_holes_eV_ang3": 100.0}, "TASK, a meta-GGA made for band gaps": {"k_mesh": "3×3×3, through Γ", "spin": "It was run without spin.", "outcome": "Each dopant gives 1 free hole to the host's valence band, or 3.7×10²⁰ cm⁻³.", "undoped_gap_eV": 1.226, "gap_change_eV": -0.031, "conduction_edge": {"shift_eV": 0.015, "weight_kept_percent": 98, "on_the_dopant_percent": 0.2}, "valence_edge": {"shift_eV": 0.046, "weight_kept_percent": 97, "on_the_dopant_percent": 1.8}, "next_valleys": [{"band": "conduction", "at": "K", "from_the_edge_when_undoped_eV": -0.072, "change_eV": 0.009}], "free_holes": {"with_the_dopant": {"fermi_level_below_the_valence_edge_eV": 0.233, "fermi_level_below_the_conduction_edge_eV": 1.428, "optical_mass_in_electron_masses": 0.756, "unscreened_plasma_energy_eV": 0.82}, "undoped_in_a_uniform_background": {"gap_change_eV": 0.003, "fermi_level_below_the_valence_edge_eV": 0.252, "optical_mass_in_electron_masses": 0.744, "unscreened_plasma_energy_eV": 0.827}, "undoped_with_rigid_bands": {"fermi_level_below_the_valence_edge_eV": 0.252, "optical_mass_in_electron_masses": 0.743, "optical_mass_by_axis": {"across c": 0.702, "along c": 0.842}, "unscreened_plasma_energy_eV": 0.827, "states_at_the_fermi_level_per_eV_cm3": 2.2e+21}}, "band_at_the_fermi_surface": {"slope_over_the_undoped_band's": 0.98, "with_only_the_seven_nearest_put_down_to_the_array": 0.97, "with_the_array's_own_slowing": 0.86, "weight_kept_percent": 88, "on_the_dopant_percent": 3.4, "mostly_in_its_shell": "d", "on_the_replaced_atom_when_undoped_percent": 1.4}, "scattering_potential_for_holes_eV_ang3": 110.0, "notes": ["In this method the undoped conduction band has another state 0.07 eV further into the gap than the edge that is followed, and so a narrower gap than is given."]}, "LAK, a meta-GGA made for gaps and bonding": {"k_mesh": "3×3×3, through Γ", "spin": "It was run without spin.", "outcome": "Each dopant gives 1 free hole to the host's valence band, or 3.7×10²⁰ cm⁻³.", "undoped_gap_eV": 1.08, "gap_change_eV": -0.026, "conduction_edge": {"shift_eV": 0.018, "weight_kept_percent": 98, "on_the_dopant_percent": 0.3}, "valence_edge": {"shift_eV": 0.044, "weight_kept_percent": 97, "on_the_dopant_percent": 1.7}, "next_valleys": [{"band": "conduction", "at": "K", "from_the_edge_when_undoped_eV": 0.038, "change_eV": 0.006}], "free_holes": {"with_the_dopant": {"fermi_level_below_the_valence_edge_eV": 0.225, "fermi_level_below_the_conduction_edge_eV": 1.279, "optical_mass_in_electron_masses": 0.787, "unscreened_plasma_energy_eV": 0.804}, "undoped_in_a_uniform_background": {"gap_change_eV": 0.002, "fermi_level_below_the_valence_edge_eV": 0.243, "optical_mass_in_electron_masses": 0.773, "unscreened_plasma_energy_eV": 0.811}, "undoped_with_rigid_bands": {"fermi_level_below_the_valence_edge_eV": 0.243, "optical_mass_in_electron_masses": 0.772, "optical_mass_by_axis": {"across c": 0.735, "along c": 0.859}, "unscreened_plasma_energy_eV": 0.812, "states_at_the_fermi_level_per_eV_cm3": 2.3e+21}}, "band_at_the_fermi_surface": {"slope_over_the_undoped_band's": 0.98, "with_only_the_seven_nearest_put_down_to_the_array": 0.97, "with_the_array's_own_slowing": 0.86, "weight_kept_percent": 88, "on_the_dopant_percent": 3.3, "mostly_in_its_shell": "d", "on_the_replaced_atom_when_undoped_percent": 1.4}, "scattering_potential_for_holes_eV_ang3": 110.0}, "no_result": {"HSE06": "It wasn't run in this cell."}, "agreement": "The methods agree on the number of free carriers. At the undoped lattice the gap narrows in r²SCAN, TASK and LAK. Against the rigid bands', the optical mass changes by no more than 8% in r²SCAN, TASK and LAK."}, "run_times": ["PBEsol relaxation of a doped cell in VASP, 6 runs (72 atoms): 485 to 1,609 s each on 16 vCPUs (AMD EPYC).", "r²SCAN+rVV10 relaxation of a doped cell in VASP, 3 runs (72 to 150 atoms): 927 to 3,124 s each on 32 vCPUs (AMD EPYC, Intel Xeon).", "r²SCAN bands of the doped cell in VASP (150 atoms): 1,771 s on 32 vCPUs (AMD EPYC).", "r²SCAN bands of the undoped cell in VASP (150 atoms): 2,522 s on 32 vCPUs (AMD EPYC).", "r²SCAN bands of the undoped cell with carriers in a uniform background in VASP (150 atoms): 1,957 s on 32 vCPUs (AMD EPYC).", "TASK bands of the doped cell in VASP (150 atoms): 2,533 s on 32 vCPUs (AMD EPYC).", "TASK bands of the undoped cell in VASP (150 atoms): 1,918 s on 32 vCPUs (Intel Xeon).", "TASK bands of the undoped cell with carriers in a uniform background in VASP (150 atoms): 2,152 s on 32 vCPUs (AMD EPYC).", "LAK bands of the doped cell in VASP (150 atoms): 1,880 s on 32 vCPUs (AMD EPYC).", "LAK bands of the undoped cell in VASP (150 atoms): 2,314 s on 32 vCPUs (Intel Xeon).", "LAK bands of the undoped cell with carriers in a uniform background in VASP (150 atoms): 1,443 s on 32 vCPUs (AMD EPYC).", "r²SCAN+rVV10 stress of the doped cell in VASP (150 atoms): 3,652 s on 32 vCPUs (Intel Xeon).", "r²SCAN+rVV10 stress of the undoped cell in VASP (150 atoms): 3,238 s on 32 vCPUs (AMD EPYC)."]}